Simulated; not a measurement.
{"formula": "CuRh2O6", "space_group": "Pmn2_1", "property": "relaxed structure and formation energy", "method": {"name": "r²SCAN", "program": "dft", "known_error": "On oxides and halides in our tests, it missed measured formation enthalpies by 0.07 eV per atom and volumes by 1% on average. Its competing phases and elements may have used any of our builds. Put on one zero, their energies agreed within 0.13 meV per atom in nine of ten, but about one magnetic run in fifty ended in another state."}, "notes": ["A learned potential took the relaxation's first steps, and DFT finished it. No distortion of lower symmetry was looked for, except any that an order of spins or orbitals brings, so the crystal may be unstable against one.", "The hull is built from a list of measured and predicted phases of these elements, in the same method. Most of those were relaxed by a learned potential and then loosely by DFT, which in a few left the potential's cell as it was.", "In our tests the cohesive energies of 22 transition metals missed by 0.4 eV per atom on average, and a compound carries its elements' errors in proportion.", "A label such as O1 counts that element's sites, in the structure's order.", "The crystal's structure is within 0.1 Å of space group Pnnm.", "The formation energy is relative to fcc Cu, fcc Rh and O₂ molecules.", "Our list of phases has no other structure of this formula, so none was compared.", "r²SCAN binds monovalent Cu in oxides too weakly against divalent Cu and the metal, by about 0.1 eV for each Cu atom in our test against measurement. So it makes Cu₂O unstable against CuO and Cu, though the real one is stable.", "Its gap is called direct or indirect in the zone of the magnetic cell, which is twice as large as the crystal's primitive cell and folds its bands.", "The calculation leaves out spin–orbit coupling, which is strong on Rh, and can change or remove the moments, and with them the order and any gap.", "r²SCAN can choose the wrong magnetic order, or give one to a crystal that really has none."], "caution": "Some of these results are doubtful; see the notes after them.", "structure": {"cell": {"a": 9.155, "b": 4.525, "c": 4.406}, "sites": [["Cu", "2a", 0, 0.2477, 0], ["Rh", "4b", 0.1668, 0.7474, 0.4995], ["O", "2a", 0, 0.5719, 0.2874], ["O", "2a", 0, 0.9287, 0.705], ["O", "4b", 0.1669, 0.065, 0.2079], ["O", "4b", 0.1675, 0.4315, 0.7874]], "relaxed_in": "r²SCAN", "before_relaxation": {"source": "a calculated one from the Open Quantum Materials Database", "space_group": "P4_2/mnm", "cell": {"a": 4.473, "c": 9.263}, "sites": [["Cu", "2a", 0, 0, 0], ["Rh", "4e", 0, 0, 0.3325], ["O", "4f", 0.3048, 0.3048, 0], ["O", "8j", 0.3039, 0.3039, 0.3324]]}}, "values": {"formation_energy_eV_per_atom": -0.751, "energy_above_hull_meV_per_atom": 62, "cohesive_energy_eV_per_atom": 4.29, "band_gap_eV": 0.13, "gap_is_direct": false, "least_direct_gap_eV": 0.18, "density_g_per_cm3": 6.65, "volume_Å3_per_atom": 10.14, "magnetic_order": "antiferromagnetic", "kind_of_order_is_decided_in_this_method": true, "net_moment_μB_per_formula_unit": 0.0, "dimensions_of_bonding": 3, "is_polar": false, "nearest_neighbours_Å": {"Rh–O": 1.91, "Cu–O": 1.94}, "neighbours": {"Cu": "6 O (2 at 1.94, 2 at 1.96 and 2 at 1.98 Å) [CuO₆ octahedron, angles 78 to 102°]", "Rh": "6 O at 1.91 to 1.97 Å [RhO₆ octahedron, angles 77 to 102°]", "O1": "1 Cu at 1.94 Å and 2 Rh at 1.96 Å", "O2": "1 Cu at 1.94 Å and 2 Rh at 1.96 Å", "O3": "2 Rh at 1.93 and 1.97 Å and 1 Cu at 1.96 Å", "O4": "2 Rh at 1.91 and 1.96 Å and 1 Cu at 1.98 Å"}, "shortest_distances_of_other_pairs_Å": {"Cu–Rh": 3.05, "Rh–Rh": 3.05}, "lowest_mixture_of_other_formulas": [{"formula": "RhO2", "space_group": "P4_2/mnm", "share_of_atoms": 0.667, "formation_energy_eV_per_atom": -0.956, "structure_is_from": "the Materials Project"}, {"formula": "Cu3O4", "space_group": "P2_1/c", "share_of_atoms": 0.259, "formation_energy_eV_per_atom": -0.668, "structure_is_by_analogy": true}, {"formula": "O2", "space_group": "C2/m", "share_of_atoms": 0.074, "formation_energy_eV_per_atom": -0.028, "structure_is_from": "the Materials Project"}], "energy_above_that_mixture_meV_per_atom": 62}, "notes_on_the_results": {"notes": ["The crystal's relaxation began in space group P4_2/mnm with 18 atoms in the primitive cell, and didn't keep that symmetry.", "Through its 6 O, Cu shares edges with 2 Rh, and corners with 8 Rh. Through its 6 O, Rh shares edges with 1 Cu and 1 Rh, and corners with 4 Cu and 4 Rh (Rh–O–Rh 129°).", "Without a U, the gap in r²SCAN of a compound with moments on an open d shell can be several times too narrow."]}, "run_times": {"relaxation_and_ground_state": ["The learned potential PET-MAD, first guess at the structure, which DFT may not use (18 atoms): 12 s on 4 vCPUs (AMD EPYC).", "r²SCAN single point, 16 runs (18 atoms): from 18 s (144 k-points, light settings) to 4.8 min (144 k-points, spin-polarised, light settings) on 4 vCPUs (Intel Xeon), summing to 21 min.", "r²SCAN single point, 13 runs (spin-polarised): from 16 s (36 atoms, 72 k-points, light settings) to 2.0 min (36 atoms, 256 k-points) on 16 vCPUs, summing to 7.7 min.", "r²SCAN relaxation, 4 runs (spin-polarised): from 21 s (18 atoms, 196 k-points, 6 steps) to 2.5 min (36 atoms, 108 k-points, 10 steps) on 16 vCPUs (Intel Xeon), summing to 5.5 min.", "r²SCAN single point with band energies, 5 runs (36 atoms, 256 k-points, spin-polarised): from 54 s (bands at 40 k-points) to 3.5 min (bands at 27 k-points) on 16 vCPUs, summing to 9.8 min.", "Together these used 7.6 vCPU-hours."]}}